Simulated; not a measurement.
{"formula": "NaNiF3", "space_group": "Pnma", "property": "shifts of the vibrations at Γ with pressure", "method": {"name": "harmonic modes at Γ, from force constants by displacements in r²SCAN+U, in cells with 2% less and more volume, with the shape and atoms relaxed, in the same magnetic order", "program": "The DFT code, with our own scripts for the modes and their slopes", "known_error": "We haven't tested a magnet's slopes against measurement, but in 14 insulators without moments, half of 62 measured slopes, all under 10 cm⁻¹ per GPa, were met within 0.4."}, "notes": ["A Grüneisen parameter is −d ln ν/d ln V, and a slope is that times the frequency over the bulk modulus, both at zero pressure and 0 K.", "In our tests, two codes' Grüneisen parameters differed by up to 0.15 for lines above 170 cm⁻¹, and mostly by up to 0.4 for those from 90 to 150, and none under 90 was compared. For a line near 90 cm⁻¹ that pressure softens fast, they were −5.9 and −4.4.", "Polar modes are taken at their transverse frequencies.", "The remaining notes are on the crystal's structure and ground state.", "In our tests on five chlorides and bromides, the gap in r²SCAN with a U was up to 1.5 eV too narrow. We have tested no fluoride, whose gap may be several eV too narrow.", "r²SCAN+U can choose the wrong magnetic order, or give one to a crystal that really has none."], "structure": {"cell": {"a": 5.539, "b": 7.652, "c": 5.325}, "sites": [["Na", "4c", 0.0622, 0.25, 0.4819], ["Ni", "4a", 0, 0, 0], ["F", "4c", 0.4633, 0.25, 0.6073], ["F", "8d", 0.1997, 0.5557, 0.6954]], "relaxed_in": "r²SCAN+U (U = 2.4 eV on Ni)", "starting_structure": "a measured one from the Crystallography Open Database"}, "values": {"highest_mode_slope_cm-1_per_GPa": 6.0, "highest_mode_gruneisen_parameter": 0.93, "least_gruneisen_parameter_of_modes_from_50_cm-1": -0.1, "modes": [{"frequency_cm-1": 87, "symmetry": "Au", "allowed_in": "neither Raman nor infrared", "gruneisen_parameter": 0.1, "slope_cm-1_per_GPa": 0.1, "kinetic_energy_and_motion": "F 44%, Ni 36%, Na 21%"}, {"frequency_cm-1": 97, "symmetry": "B2u", "allowed_in": "infrared", "gruneisen_parameter": 1.8, "slope_cm-1_per_GPa": 2.2, "kinetic_energy_and_motion": "F 50%, Ni 39%"}, {"frequency_cm-1": 110, "symmetry": "Ag", "allowed_in": "Raman", "gruneisen_parameter": 3.9, "slope_cm-1_per_GPa": 5.3, "kinetic_energy_and_motion": "F 90%"}, {"frequency_cm-1": 122, "symmetry": "B1g", "allowed_in": "Raman", "gruneisen_parameter": 2.1, "slope_cm-1_per_GPa": 3.1, "kinetic_energy_and_motion": "F 94%"}, {"frequency_cm-1": 139, "symmetry": "B3g", "allowed_in": "Raman", "gruneisen_parameter": 2.6, "slope_cm-1_per_GPa": 4.3, "kinetic_energy_and_motion": "Na 60%, F 40%"}, {"frequency_cm-1": 139, "symmetry": "B3u", "allowed_in": "infrared", "gruneisen_parameter": 1.3, "slope_cm-1_per_GPa": 2.2, "kinetic_energy_and_motion": "Na 49%, F 27%, Ni 24%"}, {"frequency_cm-1": 139, "symmetry": "B2g", "allowed_in": "Raman", "gruneisen_parameter": 1.7, "slope_cm-1_per_GPa": 2.9, "kinetic_energy_and_motion": "F 66%, Na 34%"}, {"frequency_cm-1": 147, "symmetry": "B1u", "allowed_in": "infrared", "gruneisen_parameter": 0.9, "slope_cm-1_per_GPa": 1.7, "kinetic_energy_and_motion": "Na 45%, F 29%, Ni 27%"}, {"frequency_cm-1": 147, "symmetry": "Ag", "allowed_in": "Raman", "gruneisen_parameter": 1.4, "slope_cm-1_per_GPa": 2.4, "kinetic_energy_and_motion": "Na 75%, F 25%"}, {"frequency_cm-1": 150, "symmetry": "Au", "allowed_in": "neither Raman nor infrared", "gruneisen_parameter": 2.5, "slope_cm-1_per_GPa": 4.5, "kinetic_energy_and_motion": "Na 74%, Ni 18%"}, {"frequency_cm-1": 152, "symmetry": "B2u", "allowed_in": "infrared", "gruneisen_parameter": 2.1, "slope_cm-1_per_GPa": 4.0, "kinetic_energy_and_motion": "Na 55%, Ni 32%"}, {"frequency_cm-1": 153, "symmetry": "Au", "allowed_in": "neither Raman nor infrared", "gruneisen_parameter": -0.1, "slope_cm-1_per_GPa": -0.2, "kinetic_energy_and_motion": "Ni 80%, F 20%"}, {"frequency_cm-1": 162, "symmetry": "B2g", "allowed_in": "Raman", "gruneisen_parameter": 2.5, "slope_cm-1_per_GPa": 4.9, "kinetic_energy_and_motion": "F 51%, Na 49%"}, {"frequency_cm-1": 171, "symmetry": "B1u", "allowed_in": "infrared", "gruneisen_parameter": 2.23, "slope_cm-1_per_GPa": 4.6, "kinetic_energy_and_motion": "Na 51%, F 43%"}, {"frequency_cm-1": 173, "symmetry": "B1g", "allowed_in": "Raman", "gruneisen_parameter": 1.34, "slope_cm-1_per_GPa": 2.8, "kinetic_energy_and_motion": "Na 52%, F 48%"}, {"frequency_cm-1": 178, "symmetry": "B3u", "allowed_in": "infrared", "gruneisen_parameter": 1.7, "slope_cm-1_per_GPa": 3.7, "kinetic_energy_and_motion": "F 50%, Ni 31%, Na 19%"}, {"frequency_cm-1": 183, "symmetry": "Au", "allowed_in": "neither Raman nor infrared", "gruneisen_parameter": 0.36, "slope_cm-1_per_GPa": 0.8, "kinetic_energy_and_motion": "F 84%, Ni 16%"}, {"frequency_cm-1": 189, "symmetry": "Ag", "allowed_in": "Raman", "gruneisen_parameter": 1.67, "slope_cm-1_per_GPa": 3.9, "kinetic_energy_and_motion": "F 97%"}, {"frequency_cm-1": 199, "symmetry": "B3u", "allowed_in": "infrared", "gruneisen_parameter": 1.21, "slope_cm-1_per_GPa": 2.9, "kinetic_energy_and_motion": "F 37%, Ni 33%, Na 30%"}, {"frequency_cm-1": 208, "symmetry": "B3u", "allowed_in": "infrared", "gruneisen_parameter": 1.82, "slope_cm-1_per_GPa": 4.6, "kinetic_energy_and_motion": "F 69%, Na 26%"}, {"frequency_cm-1": 208, "symmetry": "B3g", "allowed_in": "Raman", "gruneisen_parameter": 0.95, "slope_cm-1_per_GPa": 2.4, "kinetic_energy_and_motion": "F 61%, Na 39%"}, {"frequency_cm-1": 211, "symmetry": "B2g", "allowed_in": "Raman", "gruneisen_parameter": 2.65, "slope_cm-1_per_GPa": 6.8, "kinetic_energy_and_motion": "Na 91%"}, {"frequency_cm-1": 213, "symmetry": "B1u", "allowed_in": "infrared", "gruneisen_parameter": 0.65, "slope_cm-1_per_GPa": 1.7, "kinetic_energy_and_motion": "F 69%, Na 17%"}, {"frequency_cm-1": 215, "symmetry": "Ag", "allowed_in": "Raman", "gruneisen_parameter": 2.04, "slope_cm-1_per_GPa": 5.4, "kinetic_energy_and_motion": "Na 84%, F 16%"}, {"frequency_cm-1": 229, "symmetry": "B2u", "allowed_in": "infrared", "gruneisen_parameter": 0.18, "slope_cm-1_per_GPa": 0.5, "kinetic_energy_and_motion": "F 50%, Ni 43%"}, {"frequency_cm-1": 239, "symmetry": "B1u", "allowed_in": "infrared", "gruneisen_parameter": 1.12, "slope_cm-1_per_GPa": 3.3, "kinetic_energy_and_motion": "F 46%, Ni 39%, Na 16%"}, {"frequency_cm-1": 242, "symmetry": "Au", "allowed_in": "neither Raman nor infrared", "gruneisen_parameter": 0.82, "slope_cm-1_per_GPa": 2.4, "kinetic_energy_and_motion": "Ni 56%, F 43%"}, {"frequency_cm-1": 243, "symmetry": "B2u", "allowed_in": "infrared", "gruneisen_parameter": 1.0, "slope_cm-1_per_GPa": 3.0, "kinetic_energy_and_motion": "Ni 52%, F 38%"}, {"frequency_cm-1": 246, "symmetry": "B2g", "allowed_in": "Raman", "gruneisen_parameter": 1.43, "slope_cm-1_per_GPa": 4.3, "kinetic_energy_and_motion": "F 86%"}, {"frequency_cm-1": 251, "symmetry": "B1g", "allowed_in": "Raman", "gruneisen_parameter": 2.29, "slope_cm-1_per_GPa": 7.0, "kinetic_energy_and_motion": "F 62%, Na 38%"}, {"frequency_cm-1": 253, "symmetry": "B1u", "allowed_in": "infrared", "gruneisen_parameter": 2.49, "slope_cm-1_per_GPa": 7.7, "kinetic_energy_and_motion": "Ni 39%, Na 34%, F 27%"}, {"frequency_cm-1": 261, "symmetry": "Ag", "allowed_in": "Raman", "gruneisen_parameter": 3.22, "slope_cm-1_per_GPa": 10.3, "kinetic_energy_and_motion": "F 75%, Na 25%"}, {"frequency_cm-1": 264, "symmetry": "B3u", "allowed_in": "infrared", "gruneisen_parameter": 2.14, "slope_cm-1_per_GPa": 6.9, "kinetic_energy_and_motion": "Na 43%, F 36%, Ni 21%"}, {"frequency_cm-1": 272, "symmetry": "B3u", "allowed_in": "infrared", "gruneisen_parameter": 1.82, "slope_cm-1_per_GPa": 6.0, "kinetic_energy_and_motion": "F 66%, Ni 23%"}, {"frequency_cm-1": 289, "symmetry": "B1u", "allowed_in": "infrared", "gruneisen_parameter": 1.78, "slope_cm-1_per_GPa": 6.3, "kinetic_energy_and_motion": "F 87%"}, {"frequency_cm-1": 292, "symmetry": "B3g", "allowed_in": "Raman", "gruneisen_parameter": 1.46, "slope_cm-1_per_GPa": 5.2, "kinetic_energy_and_motion": "F 99%"}, {"frequency_cm-1": 293, "symmetry": "B2g", "allowed_in": "Raman", "gruneisen_parameter": 1.7, "slope_cm-1_per_GPa": 6.1, "kinetic_energy_and_motion": "F 95%"}, {"frequency_cm-1": 301, "symmetry": "Ag", "allowed_in": "Raman", "gruneisen_parameter": 1.49, "slope_cm-1_per_GPa": 5.5, "kinetic_energy_and_motion": "F 97%"}, {"frequency_cm-1": 311, "symmetry": "Au", "allowed_in": "neither Raman nor infrared", "gruneisen_parameter": 1.59, "slope_cm-1_per_GPa": 6.0, "kinetic_energy_and_motion": "Ni 59%, F 37%; stretches Ni–F"}, {"frequency_cm-1": 316, "symmetry": "B2g", "allowed_in": "Raman", "gruneisen_parameter": 1.69, "slope_cm-1_per_GPa": 6.5, "kinetic_energy_and_motion": "F 94%"}, {"frequency_cm-1": 316, "symmetry": "B2u", "allowed_in": "infrared", "gruneisen_parameter": 1.39, "slope_cm-1_per_GPa": 5.3, "kinetic_energy_and_motion": "Ni 57%, F 43%; stretches Ni–F"}, {"frequency_cm-1": 324, "symmetry": "B1u", "allowed_in": "infrared", "gruneisen_parameter": 1.69, "slope_cm-1_per_GPa": 6.7, "kinetic_energy_and_motion": "F 47%, Ni 47%; stretches Ni–F"}, {"frequency_cm-1": 334, "symmetry": "B1u", "allowed_in": "infrared", "gruneisen_parameter": 1.01, "slope_cm-1_per_GPa": 4.1, "kinetic_energy_and_motion": "Ni 67%, F 27%; stretches Ni–F"}, {"frequency_cm-1": 343, "symmetry": "B3u", "allowed_in": "infrared", "gruneisen_parameter": 1.02, "slope_cm-1_per_GPa": 4.3, "kinetic_energy_and_motion": "Ni 56%, F 42%; stretches Ni–F"}, {"frequency_cm-1": 367, "symmetry": "B1g", "allowed_in": "Raman", "gruneisen_parameter": 1.67, "slope_cm-1_per_GPa": 7.5, "kinetic_energy_and_motion": "F 100%; stretches Ni–F"}, {"frequency_cm-1": 369, "symmetry": "B3g", "allowed_in": "Raman", "gruneisen_parameter": 1.76, "slope_cm-1_per_GPa": 7.9, "kinetic_energy_and_motion": "F 100%; stretches Ni–F"}, {"frequency_cm-1": 371, "symmetry": "Ag", "allowed_in": "Raman", "gruneisen_parameter": 1.67, "slope_cm-1_per_GPa": 7.5, "kinetic_energy_and_motion": "F 100%; stretches Ni–F"}, {"frequency_cm-1": 378, "symmetry": "B3u", "allowed_in": "infrared", "gruneisen_parameter": 1.07, "slope_cm-1_per_GPa": 4.9, "kinetic_energy_and_motion": "F 50%, Ni 48%"}, {"frequency_cm-1": 437, "symmetry": "B2u", "allowed_in": "infrared", "gruneisen_parameter": 1.59, "slope_cm-1_per_GPa": 8.5, "kinetic_energy_and_motion": "F 82%, Ni 18%; stretches Ni–F"}, {"frequency_cm-1": 442, "symmetry": "Au", "allowed_in": "neither Raman nor infrared", "gruneisen_parameter": 1.67, "slope_cm-1_per_GPa": 9.0, "kinetic_energy_and_motion": "F 81%, Ni 19%; stretches Ni–F"}, {"frequency_cm-1": 443, "symmetry": "B3u", "allowed_in": "infrared", "gruneisen_parameter": 1.53, "slope_cm-1_per_GPa": 8.3, "kinetic_energy_and_motion": "F 83%, Ni 17%; stretches Ni–F"}, {"frequency_cm-1": 446, "symmetry": "Au", "allowed_in": "neither Raman nor infrared", "gruneisen_parameter": 1.56, "slope_cm-1_per_GPa": 8.5, "kinetic_energy_and_motion": "F 83%, Ni 17%; stretches Ni–F"}, {"frequency_cm-1": 449, "symmetry": "B2u", "allowed_in": "infrared", "gruneisen_parameter": 1.65, "slope_cm-1_per_GPa": 9.0, "kinetic_energy_and_motion": "F 82%, Ni 18%; stretches Ni–F"}, {"frequency_cm-1": 450, "symmetry": "B1u", "allowed_in": "infrared", "gruneisen_parameter": 1.49, "slope_cm-1_per_GPa": 8.2, "kinetic_energy_and_motion": "F 85%, Ni 15%; stretches Ni–F"}, {"frequency_cm-1": 480, "symmetry": "B1g", "allowed_in": "Raman", "gruneisen_parameter": 1.11, "slope_cm-1_per_GPa": 6.5, "kinetic_energy_and_motion": "F 97%; stretches Ni–F"}, {"frequency_cm-1": 503, "symmetry": "B2g", "allowed_in": "Raman", "gruneisen_parameter": 0.95, "slope_cm-1_per_GPa": 5.8, "kinetic_energy_and_motion": "F 100%; stretches Ni–F"}, {"frequency_cm-1": 525, "symmetry": "B3g", "allowed_in": "Raman", "gruneisen_parameter": 0.93, "slope_cm-1_per_GPa": 6.0, "kinetic_energy_and_motion": "F 100%; stretches Ni–F"}], "bulk_modulus_GPa": 82, "percent_change_of_axes_for_1_percent_of_volume": {"a": 0.24, "b": 0.35, "c": 0.41}}, "ground_state": {"method": "r²SCAN+U", "program": "dft", "energy_above_hull_meV_per_atom": 0, "magnetic_order": "antiferromagnetic"}, "notes_on_the_results": {"notes": ["A separate calculation of its harmonic spectrum, by frozen waves, found no imaginary mode at its own wavevectors."]}, "run_times": {"this_property": ["r²SCAN+U relaxation in a fixed cell, 6 runs (20 atoms, 200 k-points, spin-polarised): from 17 s (1 step) to 84 s (4 steps) on 16 vCPUs, summing to 4.2 min.", "r²SCAN+U finite-difference Γ-point phonons with their ground state, 3 runs (20 atoms, 36 k-points, spin-polarised): 1.8 to 6.0 min each on 16 vCPUs, summing to 10 min.", "Together these used 3.9 vCPU-hours."]}}